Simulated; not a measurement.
{"formula": "C2H11N2O4P", "space_group": "P2_1/c", "property": "spin–orbit splittings at the band edges", "method": {"name": "r²SCAN with spin–orbit coupling", "program": "dft", "known_error": "In our tests on 11 semiconductors with no atom heavier than tellurium, r²SCAN's split-off energies were typically 5% under the measured ones (in Carrier and Wei, arXiv:cond-mat/0403409), while its gaps are usually too narrow, and its spin splittings have had only one test against measurement (Sakano et al., arXiv:1205.3005)."}, "notes": ["The bands, and so the gap, were made self-consistent with spin–orbit coupling, with no atom moved.", "The crystal has an inversion, which with time reversal keeps every level twofold, so no band's spins are split.", "Coordinates of k are in the reciprocal axes of the conventional cell.", "The remaining notes are on the crystal's structure and ground state.", "In a crystal of molecules, the gap in r²SCAN+rVV10 was typically 35 to 45% narrower than by G₀W₀ in our tests."], "structure": {"cell": {"a": 7.426, "b": 11.762, "c": 7.873, "beta": 109.96}, "sites": [["C", "4e", 0.0341, 0.0679, 0.2065], ["C", "4e", 0.0401, 0.6626, 0.2046], ["H", "4e", 0.0047, 0.1504, 0.4414], ["H", "4e", 0.0149, 0.2448, 0.2709], ["H", "4e", 0.0287, 0.0133, 0.7762], ["H", "4e", 0.0074, 0.5849, 0.438], ["H", "4e", 0.2929, 0.0468, 0.4226], ["H", "4e", 0.2928, 0.5084, 0.7247], ["H", "4e", 0.2989, 0.6589, 0.4218], ["H", "4e", 0.3028, 0.1347, 0.2522], ["H", "4e", 0.3053, 0.7364, 0.2397], ["H", "4e", 0.3051, 0.5908, 0.2343], ["H", "4e", 0.3361, 0.1799, 0.9971], ["P", "4e", 0.4135, 0.131, 0.7573], ["O", "4e", 0.3248, 0.1138, 0.9134], ["O", "4e", 0.3293, 0.2391, 0.6533], ["O", "4e", 0.3559, 0.0243, 0.6416], ["O", "4e", 0.3672, 0.6412, 0.6552], ["N", "4e", 0.2446, 0.0598, 0.2816], ["N", "4e", 0.2517, 0.663, 0.2808]], "relaxed_in": "r²SCAN+rVV10", "starting_structure": "a measured one from the Crystallography Open Database"}, "values": {"r²SCAN_gap_without_the_coupling_eV": 5.7, "r²SCAN_gap_with_the_coupling_eV": 5.7, "valence_top_at": "near k = (0.42, 0, −0.08)", "conduction_bottom_at": "Γ", "valence_spin_splitting_meV": 0, "valence_spin_splitting_coefficient_α_eV_Å": 0, "conduction_spin_splitting_meV": 0, "conduction_spin_splitting_coefficient_α_eV_Å": 0}, "ground_state": {"method": "r²SCAN+rVV10", "program": "dft", "energy_above_hull_meV_per_atom": 61, "magnetic_order": "none"}, "notes_on_the_results": {"notes": ["Without the coupling, neither edge is a threefold level that lies clear of the other bands, so no split-off energy is given."]}, "run_times": {"this_property": ["r²SCAN single point, 2 runs (80 atoms): 10 s (20 k-points) and 31 s (60 k-points) on 16 vCPUs (Intel Xeon).", "r²SCAN single point with band energies, 2 runs (80 atoms, 20 k-points): 18 s (bands at 21 k-points) and 38 s (bands at 69 k-points) on 16 vCPUs (Intel Xeon).", "r²SCAN+SOC single point with band energies (80 atoms, 20 k-points, with a search for the band edges over many further k-points): 55 s on 16 vCPUs (Intel Xeon).", "Together these used 41 vCPU-minutes."]}}